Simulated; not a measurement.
{"formula": "Ba2ZnSi2S7", "space_group": "C2/c", "property": "orbital make-up of the electronic states", "method": {"name": "r²SCAN+rVV10, with Löwdin's projections of the states", "program": "our DFT code", "known_error": "In our tests on 61 crystals, our DFT code and VASP agreed within 0.05 eV on a centre and 1 point on a share nine times in ten, but another choice of orbitals often changes a share by 10 to 60% of itself, and typically moves a centre by 0.1 eV, or by 0.3 for an early metal's d and 0.7 for a metal's p."}, "notes": ["Our DFT code projects the states on free atoms' orbitals, made orthogonal by Löwdin's method, and our own script averages over energy, so counts and shares are approximate.", "A shell's centre is the mean energy of the middle 80% of its filled states, over all its element's atoms, and its marks are the means around their 10% and 90% points. Its count includes its share of the bonds, so a formally empty shell has one too.", "In our tests against measurement (in arXiv:1505.05245 and arXiv:2007.11150), r²SCAN put the d states of Zn and Cd 1.6 to 3.2 eV too high.", "Energies are from the valence-band top, and states are counted down to −17 eV. A shell may have gaps between its marks, so its centre is a mean and needn't be a level. Weight in a distant band can pull a mark far out, and the centre too.", "The shares of the highest filled and the lowest empty state are means over any states that are degenerate with them. Those within 0.3 eV can differ, since a flatter band nearby can outweigh that state.", "The rest of the states lies in shells that aren't named, such as most elements' outer s, or in no orbital, as between the atoms. At the lowest empty state it is so large that the named shells are a poor description. Most metals' empty p shells aren't projected on, so their neighbours' counts and shares take in part of that weight.", "The empty d shell of Ba is projected on for the shares, and not for the counts.", "The d shell of Ba is wide enough to take in part of the neighbours' states, so its weight in the filled states can be too high.", "These states are calculated without spin–orbit coupling, which would split Ba 5p.", "The remaining notes are on the crystal's structure and ground state.", "The gap in r²SCAN+rVV10 is typically 20 to 30% too narrow, by our tests."], "values": {"filled_shells": {"Ba 5p": {"electrons_per_atom": 6.0, "centre_eV": -11.79, "lower_mark_eV": -12.5, "upper_mark_eV": -11.2}, "Zn 3d": {"electrons_per_atom": 10.0, "centre_eV": -5.75, "lower_mark_eV": -6.1, "upper_mark_eV": -4.8}, "Si 3p": {"electrons_per_atom": 2.2, "centre_eV": null, "lower_mark_eV": null, "upper_mark_eV": -2.5}, "S 3p": {"electrons_per_atom": 5.0, "centre_eV": -1.9, "lower_mark_eV": -5.0, "upper_mark_eV": -0.4}}, "shares_within_0.3_eV_of_the_valence_band_top_percent": {"S 3p": 92, "Ba 5d": 3, "Zn 3d": 2, "the rest": 3}, "shares_within_0.3_eV_of_the_conduction_band_bottom_percent": {"Ba 5d": 44, "S 3p": 10, "Si 3p": 8, "the rest": 38}, "shares_of_the_highest_filled_state_percent": {"S 3p": 94, "Ba 5d": 3, "Zn 3d": 2, "the rest": 2}, "shares_of_the_lowest_empty_state_percent": {"Ba 5d": 37, "Si 3p": 7, "S 3p": 7, "the rest": 49}}, "structure": {"cell": {"a": 10.141, "b": 12.705, "c": 10.111, "beta": 112.51}, "sites": [["Ba", "8f", 0.2281, 0.0471, 0.4706], ["Zn", "4e", 0, 0.744, 0.25], ["Si", "8f", 0.1163, 0.2892, 0.1341], ["S", "4e", 0, 0.369, 0.25], ["S", "8f", 0.0241, 0.3694, 0.9356], ["S", "8f", 0.107, 0.1264, 0.1351], ["S", "8f", 0.1795, 0.143, 0.751]], "relaxed_in": "r²SCAN+rVV10", "starting_structure": "a guess, made by putting other elements into another crystal's structure, and relaxing or resizing it with learned potentials"}, "ground_state": {"method": "r²SCAN+rVV10", "program": "our DFT code", "energy_above_hull_meV_per_atom": 12, "magnetic_order": "none"}, "notes_on_the_results": {"notes": ["Part of Si 3p lies far down, among the s bands, which pull its lower mark down to −12.5 eV, and can pull its centre too, which comes out at −6.49 eV, so neither is given as a value.", "The highest energy at which Ba 5p holds most of the states is −11.00 eV, and the next band begins 3.50 eV above that."]}, "run_times": {"this_property": ["Our DFT code, r²SCAN+rVV10 single point with density of states, 2 runs (24 atoms, 48 k-points, 384-point k-mesh for the density of states): 75 to 78 s each on 16 vCPUs (AMD EPYC).", "Of these, the runs added for the analysis of the shells (methods run: r²SCAN+rVV10) used 20 vCPU-minutes.", "Of these, the runs added for the analysis of the band edges (methods run: r²SCAN+rVV10) used 21 vCPU-minutes.", "A calculation may also rest on runs that weren't added for it."]}}